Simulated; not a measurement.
{"formula": "Nb3CrB7", "space_group": "Cmcm", "property": "relaxed structure and formation energy", "method": {"name": "r²SCAN", "program": "dft", "known_error": "On magnetic metals in our tests, it missed measured formation enthalpies by 0.08 eV per atom and volumes by 2% on average. Its competing phases and elements may have used any of our builds. Put on one zero, their energies agreed within 0.13 meV per atom in nine of ten, but about one magnetic run in fifty ended in another state."}, "notes": ["A learned potential took the relaxation's first steps, and DFT finished it. No distortion of lower symmetry was looked for, except any that an order of spins or orbitals brings, so the crystal may be unstable against one.", "The hull is built from a list of measured and predicted phases of these elements, in the same method. Most of those were relaxed by a learned potential and then loosely by DFT, which in a few left the potential's cell as it was.", "In our tests the cohesive energies of 22 transition metals missed by 0.4 eV per atom on average, and a compound carries its elements' errors in proportion.", "The states at the Fermi level are averaged over about 0.1 eV.", "A label such as Nb1 counts that element's sites, in the structure's order.", "The formation energy is relative to bcc Nb, antiferromagnetic bcc Cr and α-rhombohedral B.", "Our list of phases has no other structure of this formula, so none was compared.", "r²SCAN puts the magnetic metals Cr, Fe and Co too low in energy beside many of their compounds, so one that has been made can seem unstable, most of all where that element is among its competing phases. In our tests, the formation energies of CoSb, Co₂P, Zr₂Co, HfCo₂, FeGe, FeSi and Cr₃Si lay about 0.1 to 0.2 eV per atom above measured ones, but those of Pt's alloys with Cr or Fe (CrPt₃, FePt, FePt₃ and Fe₃Pt) lay about as far below.", "r²SCAN can give a metal moments that are too large, or that the real one lacks, and can choose the wrong order."], "values": {"formation_energy_eV_per_atom": -0.694, "energy_above_hull_meV_per_atom": 1, "cohesive_energy_eV_per_atom": 6.71, "band_gap_eV": 0.0, "states_at_fermi_level_per_eV_per_atom": 0.27, "unenhanced_sommerfeld_coefficient_mJ_per_K2_per_mol_of_atoms": 0.64, "density_g_per_cm3": 6.66, "volume_Å3_per_atom": 9.21, "magnetic_order": "ferromagnetic", "kind_of_order_is_decided_in_this_method": true, "net_moment_μB_per_formula_unit": 1.07, "dimensions_of_bonding": 3, "is_polar": false, "nearest_neighbours_Å": {"B–B": 1.71, "Cr–B": 2.16, "Nb–B": 2.38}, "neighbours": {"Nb1": "11 B at 2.45 to 2.68 Å, 1 Cr at 2.88 Å and 8 Nb (4 at 3.15, 2 at 3.17 and 2 at 3.37 Å)", "Nb2": "11 B at 2.38 to 2.47 Å, 2 Cr at 2.82 and 2.83 Å and 7 Nb at 3.15 to 3.50 Å", "Cr": "10 B (4 at 2.16, 4 at 2.19 and 2 at 2.27 Å) and 5 Nb (2 at 2.82, 2 at 2.83 and 1 at 2.88 Å)", "B1": "2 B at 1.81 Å (101° apart), 2 Cr at 2.27 Å and 5 Nb (4 at 2.44 and 1 at 2.68 Å)", "B2": "3 B (1 at 1.72 and 2 at 1.81 Å) and 6 Nb at 2.38 to 2.54 Å", "B3 and B4": "3 B at 1.71 to 1.81 Å, 2 Cr at 2.16 to 2.19 Å and 4 Nb at 2.39 to 2.45 Å"}, "shortest_distances_of_other_pairs_Å": {"Cr–Cr": 3.17}, "lowest_mixture_of_other_formulas": [{"formula": "Nb5B12", "space_group": "R-3m", "share_of_atoms": 0.515, "formation_energy_eV_per_atom": -0.719, "structure_is_from": "our own calculations"}, {"formula": "Nb2B3", "space_group": "Cmcm", "share_of_atoms": 0.303, "formation_energy_eV_per_atom": -0.819, "structure_is_from": "the Materials Project"}, {"formula": "CrB", "space_group": "I4_1/amd", "share_of_atoms": 0.182, "formation_energy_eV_per_atom": -0.424, "structure_is_from": "the Materials Project"}], "energy_above_that_mixture_meV_per_atom": 1}, "structure": {"cell": {"a": 3.175, "b": 14.369, "c": 8.883}, "sites": [["Nb", "4c", 0, 0.2481, 0.25], ["Nb", "8f", 0, 0.1071, 0.5528], ["Cr", "4c", 0, 0.0474, 0.25], ["B", "4c", 0, 0.4345, 0.25], ["B", "8f", 0, 0.2724, 0.5331], ["B", "8f", 0, 0.3668, 0.6512], ["B", "8f", 0, 0.4852, 0.593]], "relaxed_in": "r²SCAN", "before_relaxation": {"source": "a calculated one from the Alexandria database", "space_group": "Cmcm", "cell": {"a": 3.199, "b": 14.418, "c": 8.906}, "sites": [["Nb", "4c", 0, 0.2481, 0.25], ["Nb", "8f", 0, 0.1066, 0.5528], ["Cr", "4c", 0, 0.048, 0.25], ["B", "4c", 0, 0.4351, 0.25], ["B", "8f", 0, 0.2726, 0.5325], ["B", "8f", 0, 0.3671, 0.6513], ["B", "8f", 0, 0.4853, 0.5934]]}}, "notes_on_the_results": {"notes": ["The relaxed crystal is itself among the listed phases, one from Alexandria."]}, "run_times": {"relaxation_and_ground_state": ["The learned potential PET-OMat, first guess at the structure, which DFT may not use (22 atoms): 11 s on 4 vCPUs (AMD EPYC).", "r²SCAN single point (22 atoms, 81 k-points, spin-polarised): 22 s on 4 vCPUs (AMD EPYC).", "r²SCAN single point, 23 runs: from 7 s (22 atoms, 240 k-points, light settings) to 1.8 min (88 atoms, 72 k-points, spin-polarised, light settings) on 16 vCPUs, summing to 14 min.", "r²SCAN relaxation (22 atoms, 240 k-points, spin-polarised, 5 steps): 24 s on 16 vCPUs (AMD EPYC).", "r²SCAN single point, 3 runs (44 atoms, spin-polarised, light settings): from 58 s (120 k-points) to 2.0 min (162 k-points) on 16 vCPUs (AMD EPYC), summing to 4.1 min.", "r²SCAN single point with band energies (22 atoms, 648 k-points, bands at 217 k-points, spin-polarised): 41 s on 16 vCPUs (AMD EPYC).", "Together these used 5.2 vCPU-hours."]}}